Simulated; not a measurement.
{"formula": "SrPO3F", "space_group": "P2_1/c", "property": "electric field gradients and quadrupole couplings", "method": {"name": "r²SCAN", "program": "dft", "known_error": "In our tests on 74 crystals, 83 quadrupole couplings of various elements lay typically 10% from the measured ones, and within 25% four times in five, though small ones can be far off."}, "notes": ["The gradients are for atoms at rest. Vzz is the tensor's principal value of largest size. A coupling is the size of eQVzz/h, for the isotope's tabulated quadrupole moment Q (Stone, IAEA, INDC(NDS)-0833, 2021). A site's number counts its element's sites in the structure's order.", "The remaining notes are on the crystal's structure and ground state.", "The gap in r²SCAN is typically 20 to 30% too narrow, by our tests."], "values": {"sites": {"Sr": {"Vzz_1e21_V_per_m2": -5.45, "asymmetry": 0.59, "isotope": "87Sr", "quadrupole_coupling_size_MHz": 40.2, "highest_NQR_line_MHz": 6.5}, "P": {"Vzz_1e21_V_per_m2": 9.11, "asymmetry": 0.16}, "O1": {"Vzz_1e21_V_per_m2": 8.02, "asymmetry": 0.19, "Vzz_axis": "towards a neighbouring P", "isotope": "17O", "quadrupole_coupling_size_MHz": 4.96, "highest_NQR_line_MHz": 1.48}, "O2": {"Vzz_1e21_V_per_m2": 8.19, "asymmetry": 0.07, "Vzz_axis": "towards a neighbouring P", "isotope": "17O", "quadrupole_coupling_size_MHz": 5.07, "highest_NQR_line_MHz": 1.52}, "O3": {"Vzz_1e21_V_per_m2": 8.06, "asymmetry": 0.19, "Vzz_axis": "towards a neighbouring P", "isotope": "17O", "quadrupole_coupling_size_MHz": 4.99, "highest_NQR_line_MHz": 1.49}, "F": {"Vzz_1e21_V_per_m2": 16.4, "asymmetry": 0.1}}}, "structure": {"cell": {"a": 6.707, "b": 7.118, "c": 8.724, "beta": 128.26}, "sites": [["Sr", "4e", 0.1651, 0.1376, 0.271], ["P", "4e", 0.2839, 0.6451, 0.1799], ["O", "4e", 0.1152, 0.6831, 0.6172], ["O", "4e", 0.1985, 0.0136, 0.741], ["O", "4e", 0.3529, 0.5994, 0.0494], ["F", "4e", 0.4419, 0.2042, 0.1224]], "relaxed_in": "r²SCAN", "starting_structure": "a calculated one from the Materials Cloud three-dimensional crystals database, as copied in the data set Massive Atomic Diversity"}, "ground_state": {"method": "r²SCAN", "program": "dft", "energy_above_hull_meV_per_atom": 0, "magnetic_order": "none"}, "notes_on_the_results": {"notes": ["By Löwdin's projections, O1's p orbital along the axis of Vzz holds 1.55 electrons, and the two across it 1.76 each on average; O2's p orbital along the axis of Vzz holds 1.56 electrons, and the two across it 1.76 each on average; O3's p orbital along the axis of Vzz holds 1.55 electrons, and the two across it 1.76 each on average. These counts move charge from anions to cations, so they compare only between sites with like neighbours, and to about 0.03 electron. In our tests such counts followed large changes of a gradient, but not always those of about 10%."]}, "run_times": {"this_property": ["r²SCAN single point with electric field gradients (24 atoms, 126 k-points): 8 s on 16 vCPUs (AMD EPYC).", "r²SCAN single point (24 atoms, 126 k-points): 10 s on 16 vCPUs (AMD EPYC).", "Together these used 4.8 vCPU-minutes."]}}